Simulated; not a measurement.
{"formula": "LaNiAl", "space_group": "P2_1/c", "property": "electric field gradients and quadrupole couplings", "method": {"name": "r²SCAN", "program": "our DFT code", "known_error": "In our tests on 74 crystals, 83 quadrupole couplings of various elements lay typically 10% from the measured ones, and within 25% four times in five, though small ones can be far off."}, "notes": ["The gradients are for atoms at rest. Vzz is the tensor's principal value of largest size. A coupling is the size of eQVzz/h, for the isotope's tabulated quadrupole moment Q (Stone, IAEA, INDC(NDS)-0833, 2021).", "The gradient at Ni is less sure than the known error says. In our repeats of gradients over 0.3 × 10²¹ V/m² that passed our other checks, our DFT code's and VASP's sizes differed by over a quarter at 17 of 48 sites of Ni and 12 of 44 of Ir, against 4% of all others."], "caution": "Some of these results are doubtful; see the notes after them.", "values": {"sites": {"La": {"Vzz_1e21_V_per_m2": 12.9, "asymmetry": 0.22, "isotope": "139La", "quadrupole_coupling_size_MHz": 64.1, "highest_NQR_line_MHz": 13.7}, "Ni": {"Vzz_1e21_V_per_m2": 10.9, "asymmetry": 0.13, "isotope": "61Ni", "quadrupole_coupling_size_MHz": 42.7, "highest_NQR_line_MHz": 21.4}, "Al": {"Vzz_1e21_V_per_m2": -2.94, "asymmetry": 0.52, "Vzz_axis": "at 22° to its shortest bond (to Ni)", "isotope": "27Al", "quadrupole_coupling_size_MHz": 10.4, "highest_NQR_line_MHz": 2.99}}}, "structure": {"cell": {"a": 5.959, "b": 6.45, "c": 8.178, "beta": 125.8}, "sites": [["La", "4e", 0.201, 0.1359, 0.409], ["Ni", "4e", 0.3624, 0.6188, 0.3362], ["Al", "4e", 0.2854, 0.6278, 0.5938]], "relaxed_in": "r²SCAN", "starting_structure": "a guess, made by putting other elements into another crystal's structure, and relaxing or resizing it with learned potentials"}, "ground_state": {"method": "r²SCAN", "program": "our DFT code", "energy_above_hull_meV_per_atom": 0, "magnetic_order": "none"}, "notes_on_the_results": {"notes": ["By Löwdin's projections, Al's p orbital along the axis of Vzz holds 0.87 electrons, and the two across it 0.77 each on average. These counts move charge from anions to cations, so they compare only between sites with like neighbours, and to about 0.03 electron. In our tests an imbalance of under 0.2 electron followed the gradient poorly.", "At La and Ni, a coarser mesh of k-points may change the gradient by up to a quarter, or by 0.04 × 10²¹ V/m² where it is small."]}, "run_times": {"this_property": ["Our DFT code, r²SCAN single point with electric field gradients, 2 runs (12 atoms): 13 s (360 k-points) and 20 s (720 k-points) on 16 vCPUs (AMD EPYC).", "Our DFT code, r²SCAN single point (12 atoms, 360 k-points): 24 s on 16 vCPUs (Intel Xeon).", "Together these used 15 vCPU-minutes."]}}